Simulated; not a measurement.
{"what": "Modifying a surface, as before an etch: added H, on bare Ir(111)", "coverage": "4 H atoms in the cell, which is 5.2 per nm², or 1/3 for each (1×1) cell of the unreconstructed face", "series": "The coverage changes, through 1, 3, 4, 6, 9, 12 and 18 in the cell.", "method": "Plane-wave PAW DFT in our DFT code, with a smooth cutoff centred on 570 eV, a shifted 4×4 mesh, a dipole correction, and Gaussian smearing of 0.2 eV, extrapolated to zero. Slabs and gases were relaxed in r²SCAN+rVV10. RPBE and rev-vdW-DF2 are single points on the r²SCAN+rVV10 structures and lattice, and of those only rev-vdW-DF2 has dispersion. The cell keeps the untreated lattice, so a modified layer can be strained. Energies have no zero-point, thermal or spin–orbit terms, and none is a barrier. Each slab's energy had a search for lower electronic states, spin-polarised ones included. Each gas is the lowest of a few shapes, in each functional's own lowest spin, which needn't be the measured ground state.", "starting_surface": "Ir₆₀, over 76.4 Å². The slab was cut from the bulk crystal, with 5 atomic layers. The lowest 2 are held at the bulk's places.", "search": "Basin hopping with short anneals, on the learned potentials PET-MAD-XS and PET-MAD-S (1.6), which have no spin, tried 8,038 structures, with the added atoms on the surface, in its bonds and beneath it. The lowest structures with other added elements were also tried here, first on a learned potential. The surface's own atoms could move, but none was added or lost. A structure didn't count if a molecule had come off (but for a hydride that hydrogen bonds hold), if two like added atoms had bonded, if one lay among the held atoms, or if it stood over 6 Å above the starting top. DFT calculated 16 of them and relaxed 6, with PET-MAD-S choosing the optimiser's steps. DFT ranked them without spin, apart from the few that had a search for lower states. The lowest in this cell needn't be the real surface's form, nor one that it can reach.", "known_errors": "This kind's check against measurements passed for structures, and missed for energies and levels. In r²SCAN+rVV10, 25 bond lengths of adatoms on metals, Si and Ge were off by a mean 1.3% (0.03 Å), and the commonest site was right in all 30 layers, though for I on Ni(100) the lowest structure was a rebuilt one, and not the measured overlayer. It overbound H, O, Cl and I on metals by a mean 12% of the bond to the free atom (0.41 eV in 14 cases, against a mark of 8%), and by 28% in the four with a halogen. On those 14, rev-vdW-DF2 erred by 12% and RPBE by 5%. They take the lowest calculated coverage, which can be below the measured one. In r²SCAN+rVV10, eight changes of a work function, ionisation energy or electron affinity were off by a mean 38% (0.51 eV, against a mark of 25%), and 11 of 12 measured signs were right. The largest error was 87% (2.6 eV), for O on diamond, where the search found a rebuilt layer that the real surface needn't have. Against nine measured enthalpies of reactions among main-group gases, the bare electronic energies were off by a mean 2% (0.16 eV) in r²SCAN+rVV10, 8% in RPBE, 5% in rev-vdW-DF2 and 2% in HSE06. Against four of tungsten's fluorides, which also lack spin–orbit coupling, r²SCAN+rVV10 overbound by a mean 7% (0.9 eV). Removal energies haven't been checked against measurements, and aren't etch rates. They can jump by several eV between coverages, with how well the hole heals. Of about 1,600 whose remaining atoms another calculation also reached, a fifth were over 10% lower with the rest in its lowest known form. RPBE's removal energies can be far below the others'. In one test each on Si, TiN and HfO₂, relaxing the slabs in RPBE at its own volume raised them by 1, 5 and 19% (up to 0.65 eV), which closed under a fifth of that difference. A second search, twice as hard and from another seed, ended over 0.05 eV a cell above or below the first in 3 of 78 plain overlayers, and in 33 of 76 rebuilt layers. Those 33 differed by a median 3% of the mean reaction energy (0.04 eV), and four by over 10%. On the same structures and one k-point, VASP differed from our DFT code by a mean 0.7% in both 173 reaction energies (0.01 eV) and 100 removal energies (0.03 eV).", "lowest_structure_in_r²SCAN+rVV10": "The added atoms lie on the surface, and break none of its back bonds.", "reaction_energies_eV (negative is downhill)": [{"reaction": "1/2 H₂(g) → H(surface)", "mean_from_the_starting_surface": {"r²SCAN+rVV10": -0.6, "RPBE": -0.35, "rev-vdW-DF2": -0.48}, "methods_on_its_sign": "they agree", "mean_from_3_to_4_in_the_cell": {"r²SCAN+rVV10": -0.54, "RPBE": -0.24, "rev-vdW-DF2": -0.4}}, {"reaction": "H(g) → H(surface)", "mean_from_the_starting_surface": {"r²SCAN+rVV10": -2.94, "RPBE": -2.64, "rev-vdW-DF2": -2.91}, "methods_on_its_sign": "they agree"}], "taking_off_an_atom": {"about": "The energy to take one atom of the surface into the gas, alone or with ligands from within 5 Å. PET-MAD-S ranked up to 12 unlike atoms that have enough within that reach, mostly with only their own and the nearest others, and DFT relaxed what the easiest of those left behind. That had no further search, so each value is an upper bound on its reaction's energy in this cell. A lone atom was taken from a modified site. Bonds and moves are net changes, since a like atom can drop into the hole. Only these products were tried.", "from_this_surface": [{"leaves_as": "IrH(g)", "its_unpaired_electrons_in_r²SCAN+rVV10": 2, "energy_eV": {"r²SCAN+rVV10": 8.78, "RPBE": 7.17, "rev-vdW-DF2": 8.53}, "methods_on_the_sign": "they agree", "bonds_cut": {"Ir–Ir": 9, "Ir–H": 1}, "its_ligands": "It had none of its 1 ligand, and took 1 from other atoms.", "atoms_tried": 2, "largest_move_of_the_rest_Å": 0.58}], "from_the_starting_surface": [{"leaves_as": "Ir(g)", "its_unpaired_electrons_in_r²SCAN+rVV10": 3, "energy_eV": {"r²SCAN+rVV10": 9.39, "RPBE": 8.04, "rev-vdW-DF2": 9.35}, "methods_on_the_sign": "they agree", "bonds_cut": {"Ir–Ir": 9}, "atoms_tried": 1, "largest_move_of_the_rest_Å": 0.05}]}, "the_modified_layer": {"about": "All in r²SCAN+rVV10, as means over each group. For the surface's own atoms, two numbers are the values before and after the modification. Bonds are judged by distance. A back bond joins two of the starting surface's atoms, other than H and terminal groups, and counts as broken once it's 25% longer or another atom has gone into it. ICOHP (more negative for a stronger covalent bond, and not a bond energy) and the bond order ICOBI come from our DFT code's own, still provisional projection, and compare only between bonds of the same elements. Bader's charges are left out where their basins are in doubt. Löwdin's depend on the projection, and show only trends.", "added_atoms": [{"atoms": "4 H, bonded to 1 Ir", "height_over_those_Å": 1.58, "Bader_charge_e": -0.06, "Löwdin_charge_e": -0.09, "H–Ir": {"length_Å": 1.584, "ICOHP_eV": -3.77, "ICOBI": 0.63}}], "lowest_and_highest_added_atom_over_the_starting_top_Å": [1.67, 1.67], "mean_distance_to_the_nearest_like_added_atom_Å": {"H": 4.69}, "the_surface's_atoms": [{"atoms": "4 Ir, bonded to 1 H of the added atoms", "rise_Å": 0.08, "Bader_charge_e": [-0.07, -0.01], "change_of_Löwdin_charge_e": 0.04, "back_bonds_an_atom": {"before": 9.0, "kept": 9.0}, "kept_back_bonds": {"to": "Ir", "length_Å": [2.699, 2.721], "ICOHP_eV": [-1.53, -1.41], "ICOBI": [0.277, 0.242]}}], "broken_back_bonds_in_the_cell": 0}, "levels_eV": {"work_function_before_and_after": {"r²SCAN+rVV10": [5.65, 5.58], "RPBE": [5.36, 5.32], "rev-vdW-DF2": [5.77, 5.67]}, "its_change": {"r²SCAN+rVV10": -0.07, "RPBE": -0.04, "rev-vdW-DF2": -0.1}}, "other_structures": {"others_that_r²SCAN+rVV10_relaxed_to_within_0.01_to_0.2_eV_a_cell": 3, "some_with_other_sites_or_bonds (which needn't be the next lowest)": [{"r²SCAN+rVV10_energy_above_this_one_eV_a_cell": 0.68, "added_atoms": "4 H bonded to 1 Ir. Broken bonds of the surface's own: 36. New ones: 36."}]}, "structure": {"about": "Relaxed in r²SCAN+rVV10, in Cartesian Å, and without its 36 deepest atoms.", "cell": [[9.391, 0.0, 0.0], [-4.695, 8.133, 0.0], [0.0, 0.0, 28.0]], "added": ["H -0.77 1.36 12.46", "H 1.57 5.43 12.46", "H -3.12 5.44 12.46", "H 3.93 1.37 12.46"], "others": ["Ir -0.78 1.36 10.88", "Ir 1.57 5.42 10.88", "Ir -3.13 5.42 10.88", "Ir 3.91 1.36 10.88", "Ir 1.57 2.71 10.77", "Ir 6.26 2.71 10.77", "Ir -0.78 6.78 10.77", "Ir 6.26 0.00 10.77", "Ir 3.91 6.78 10.77", "Ir 1.57 0.00 10.77", "Ir -0.78 4.07 10.77", "Ir 3.91 4.07 10.77", "Ir 0.78 1.36 8.63", "Ir -1.56 2.70 8.63", "Ir 5.47 1.36 8.63", "Ir 3.12 5.42 8.63", "Ir -3.91 6.77 8.63", "Ir -1.57 5.42 8.63", "Ir 0.79 6.77 8.63", "Ir 3.14 2.70 8.63", "Ir 0.79 4.07 8.63", "Ir 7.83 0.01 8.63", "Ir 3.14 0.01 8.63", "Ir 5.48 4.07 8.63"]}, "run_times": ["r²SCAN+rVV10 relaxation of the starting surface in our DFT code, with other functionals' single points (60 atoms): 1,848 s on 16 vCPUs (AMD EPYC).", "r²SCAN+rVV10 relaxations of a gas in our DFT code, with other functionals' single points, 4 runs (1 to 2 atoms): 29 to 1,211 s each on 8 vCPUs (AMD EPYC).", "relaxations with the treatment undone, on the learned potential PET-MAD-S (1.6): 17 s on 32 vCPUs (AMD EPYC 9755).", "r²SCAN+rVV10 relaxations of the surfaces that products leave behind, in our DFT code, with other functionals' single points, 3 runs (59 to 62 atoms): 1,747 to 2,350 s each on 32 vCPUs (AMD EPYC 9755, Intel Xeon).", "basin hopping on the learned potentials PET-MAD-XS and PET-MAD-S (1.6), 2 runs (64 atoms): 481 to 705 s each on 16 vCPUs (AMD EPYC).", "r²SCAN+rVV10 relaxations of a coverage's candidates in our DFT code, with other functionals' single points (64 atoms): 9,473 s on 32 vCPUs (Intel Xeon).", "relaxations with a learned potential, and not DFT (64 atoms): 1 s on one shared H100."]}